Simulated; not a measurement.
{"formula": "AgCuF6", "space_group": "R-3", "property": "magnetic ground state among collinear orders", "method": {"name": "r²SCAN", "program": "dft", "known_error": "On insulators without a U in our tests, it told rightly whether a magnet has a net moment or is an antiferromagnet in 124 of 135, missed measured ordered moments by 0.4 μB on average, and gave an order to 9 of 22 that really have none. Its competing phases and elements may have used any of our builds. Put on one zero, their energies agreed within 0.13 meV per atom in nine of ten, but about one magnetic run in fifty ended in another state."}, "notes": ["The moments are spins alone, and a site's is that within a sphere whose radius is about 0.4 of its atom's shortest bond."], "caution": "Some of these results are doubtful; see the notes after them.", "values": {"magnetic_order": "ferrimagnetic", "kind_of_order_is_decided_in_this_method": true, "net_moment_μB_per_formula_unit": 0.0, "site_moments_μB": {"Ag": 0.83, "Cu": -1.06, "F": 0.03}, "list_of_orders": [{"order": "the ground state's order (spins opposed in all of the Ag–Cu pairs at 3.69 Å, none of the Ag–Ag pairs at 5.03 Å and none of the Cu–Cu pairs at 5.03 Å)", "energy_meV_per_magnetic_atom": 0}, {"order": "spins opposed in 2/3 of the Ag–Cu pairs at 3.69 Å, 2/3 of the Ag–Ag pairs at 5.03 Å and 2/3 of the Cu–Cu pairs at 5.03 Å", "energy_meV_per_magnetic_atom": 83}, {"order": "spins opposed in half of the Ag–Cu pairs at 3.69 Å, none of the Ag–Ag pairs at 5.03 Å and none of the Cu–Cu pairs at 5.03 Å", "energy_meV_per_magnetic_atom": 113}]}, "structure": {"cell": {"a": 5.027, "c": 13.683}, "sites": [["Ag", "3a", 0, 0, 0], ["Cu", "3b", 0, 0, 0.5], ["F", "18f", 0.018, 0.3742, 0.246]], "relaxed_in": "r²SCAN", "starting_structure": "a calculated one from the Alexandria database"}, "ground_state": {"method": "r²SCAN", "program": "dft", "energy_above_hull_meV_per_atom": 1}, "notes_on_the_results": {"notes": ["By their coarse meshes of k-points, the list's energies can be several meV off.", "Spins are opposed in all of the Ag–Cu pairs at 3.69 Å and in none of the Ag–Ag pairs at 5.03 Å.", "This is the lowest state found from nine collinear starts. The list's distances and energies, per Ag or Cu atom, are from rougher runs with fewer k-points, on the structure relaxed from parallel spins. Some spins of a parallel start turned over by themselves, so there is no relaxed parallel state to compare with. The list leaves out further states, from +114 up.", "Without a U, the gap in r²SCAN of a compound with moments on an open d shell can be several times too narrow."]}}